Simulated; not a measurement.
{"series": "Ions by the loss of Cl from SeOₙCl2, in the gas", "what_changes": "the number of O ligands, n", "about": "These values are gathered from the members' own records, and the series may have further members that aren't given here. A pair of members is compared in the methods that have both. The methods disagree on it if two put it in opposite orders, each by more than any stated margin, and it's otherwise too close to tell if one is within that margin. Signs are counted likewise. A percentage is null where the mean size is within the margin. Agreement between methods doesn't show that they're right.", "quantities": [{"quantity": "the threshold at 0 K of dissociative attachment, with the electron on what is lost, in eV", "methods_and_checks": ["A threshold is the least energy that an electron has to bring for the parts at rest, with no barrier or resonance calculated, and a negative one means that the step gives out energy. Single points in PySCF, in a triple-zeta basis with diffuse functions (quadruple zeta for CCSD(T)), on ωB97X-D3(BJ) structures, with a shared spin–orbit shift and, unless the value is vertical, zero-point energy. A member may never have been made. Each ion has the lowest form that any start reached. Other isomers weren't searched for, and may lie lower. Thresholds of attachment aren't checked against measurements."], "members": [{"member": "e⁻ + SeCl2 → SeCl + Cl⁻", "ωB97M-V": -1.13, "PBE0-D3(BJ)": -1.01, "r²SCAN-D4": -1.06, "B2GP-PLYP-D3(BJ)": -1.12, "CCSD(T)": -1.09}, {"member": "e⁻ + SeOCl2 → SeOCl + Cl⁻", "ωB97M-V": -1.44, "PBE0-D3(BJ)": -1.3, "r²SCAN-D4": -1.3, "B2GP-PLYP-D3(BJ)": -1.33, "CCSD(T)": -1.33}, {"member": "e⁻ + SeO2Cl2 → SeO2Cl + Cl⁻", "ωB97M-V": -1.59, "PBE0-D3(BJ)": -1.53, "r²SCAN-D4": -1.64, "B2GP-PLYP-D3(BJ)": -1.57, "CCSD(T)": -1.47}], "agreement": {"margin": 0.05, "all methods": {"on_each_member's_sign": {"agree": 3, "disagree": 0}, "on_each_pair's_order": {"agree": 3, "disagree": 0}}, "PBE0-D3(BJ) against ωB97M-V": {"on_each_member's_sign": {"agree": 3, "disagree": 0}, "on_each_pair's_order": {"agree": 3, "disagree": 0}, "mean_difference": 0.107, "mean_absolute_difference_as_percent_of_the_mean_size": 7.7, "mean_absolute_difference_in_changes_between_members_as_percent_of_their_mean_size": 17.4}, "r²SCAN-D4 against ωB97M-V": {"on_each_member's_sign": {"agree": 3, "disagree": 0}, "on_each_pair's_order": {"agree": 3, "disagree": 0}, "mean_difference": 0.0533, "mean_absolute_difference_as_percent_of_the_mean_size": 6.2, "mean_absolute_difference_in_changes_between_members_as_percent_of_their_mean_size": 41.3}, "B2GP-PLYP-D3(BJ) against ωB97M-V": {"on_each_member's_sign": {"agree": 3, "disagree": 0}, "on_each_pair's_order": {"agree": 3, "disagree": 0}, "mean_difference": 0.0467, "mean_absolute_difference_as_percent_of_the_mean_size": 3.4, "mean_absolute_difference_in_changes_between_members_as_percent_of_their_mean_size": 21.7}, "CCSD(T) against ωB97M-V": {"on_each_member's_sign": {"agree": 3, "disagree": 0}, "on_each_pair's_order": {"agree": 3, "disagree": 0}, "mean_difference": 0.09, "mean_absolute_difference_as_percent_of_the_mean_size": 6.5, "mean_absolute_difference_in_changes_between_members_as_percent_of_their_mean_size": 17.4}}}, {"quantity": "the threshold at 0 K of dissociative ionisation, in eV", "methods_and_checks": ["A threshold is the least energy that an electron has to bring for the parts at rest, with no barrier or resonance calculated, and a negative one means that the step gives out energy. Single points in PySCF, in a triple-zeta basis with diffuse functions (quadruple zeta for CCSD(T)), on ωB97X-D3(BJ) structures, with a shared spin–orbit shift and, unless the value is vertical, zero-point energy. A member may never have been made. Each ion has the lowest form that any start reached. Other isomers weren't searched for, and may lie lower. The check that follows covers only the members that are marked as within it. On 16 measured thresholds of dissociative ionisation (of halomethanes, three hydrides and three carbonyls), ωB97M-V is off by a mean of 0.25 eV (2.1%), which passes the limit of 3% that was set beforehand, as do its trends."], "members": [{"member": "e⁻ + SeCl2 → SeCl⁺ + Cl + 2 e⁻", "ωB97M-V": 11.79, "PBE0-D3(BJ)": 11.79, "r²SCAN-D4": 11.75, "B2GP-PLYP-D3(BJ)": 11.66, "CCSD(T)": 11.76}, {"member": "e⁻ + SeOCl2 → SeOCl⁺ + Cl + 2 e⁻", "ωB97M-V": 11.72, "PBE0-D3(BJ)": 11.85, "r²SCAN-D4": 11.84, "B2GP-PLYP-D3(BJ)": 11.59, "CCSD(T)": 11.6}, {"member": "e⁻ + SeO2Cl2 → SeO2Cl⁺ (rearranged) + Cl + 2 e⁻", "note": "SeO2Cl⁺ has 1 new O–Cl contact at a bonding distance (1.69 Å). So this value isn't comparable with an intact ion's.", "ωB97M-V": 11.56, "PBE0-D3(BJ)": 11.84, "r²SCAN-D4": 11.83, "B2GP-PLYP-D3(BJ)": 11.56, "CCSD(T)": 11.67}], "agreement": {"margin": 0.05, "all methods": {"on_each_member's_sign": {"agree": 3, "disagree": 0}, "on_each_pair's_order": {"agree": 0, "disagree": 3}}, "PBE0-D3(BJ) against ωB97M-V": {"on_each_member's_sign": {"agree": 3, "disagree": 0}, "on_each_pair's_order": {"agree": 0, "disagree": 1, "too_close_to_tell": 2}, "mean_difference": 0.137, "mean_absolute_difference_as_percent_of_the_mean_size": 1.2, "mean_absolute_difference_in_changes_between_members_as_percent_of_their_mean_size": 121.7}, "r²SCAN-D4 against ωB97M-V": {"on_each_member's_sign": {"agree": 3, "disagree": 0}, "on_each_pair's_order": {"agree": 0, "disagree": 2, "too_close_to_tell": 1}, "mean_difference": 0.117, "mean_absolute_difference_as_percent_of_the_mean_size": 1.2, "mean_absolute_difference_in_changes_between_members_as_percent_of_their_mean_size": 134.8}, "B2GP-PLYP-D3(BJ) against ωB97M-V": {"on_each_member's_sign": {"agree": 3, "disagree": 0}, "on_each_pair's_order": {"agree": 2, "disagree": 0, "too_close_to_tell": 1}, "mean_difference": -0.0867, "mean_absolute_difference_as_percent_of_the_mean_size": 0.7, "mean_absolute_difference_in_changes_between_members_as_percent_of_their_mean_size": 56.5}, "CCSD(T) against ωB97M-V": {"on_each_member's_sign": {"agree": 3, "disagree": 0}, "on_each_pair's_order": {"agree": 2, "disagree": 1}, "mean_difference": -0.0133, "mean_absolute_difference_as_percent_of_the_mean_size": 0.7, "mean_absolute_difference_in_changes_between_members_as_percent_of_their_mean_size": 100.0}}}, {"quantity": "the threshold at 0 K of dissociative attachment, with the electron on what remains, in eV", "methods_and_checks": ["A threshold is the least energy that an electron has to bring for the parts at rest, with no barrier or resonance calculated, and a negative one means that the step gives out energy. Single points in PySCF, in a triple-zeta basis with diffuse functions (quadruple zeta for CCSD(T)), on ωB97X-D3(BJ) structures, with a shared spin–orbit shift and, unless the value is vertical, zero-point energy. A member may never have been made. Each ion has the lowest form that any start reached. Other isomers weren't searched for, and may lie lower. Thresholds of attachment aren't checked against measurements."], "members": [{"member": "e⁻ + SeCl2 → SeCl⁻ + Cl", "ωB97M-V": 0.06, "PBE0-D3(BJ)": 0.17, "r²SCAN-D4": 0.18, "B2GP-PLYP-D3(BJ)": 0.02, "CCSD(T)": -0.01}, {"member": "e⁻ + SeOCl2 → SeOCl⁻ + Cl", "note": "The singlet of SeOCl⁻ lies too close to its triplet to be sure of its spin.", "ωB97M-V": 0.03, "PBE0-D3(BJ)": 0.17, "r²SCAN-D4": 0.2, "B2GP-PLYP-D3(BJ)": -0.02, "CCSD(T)": 0.09}, {"member": "e⁻ + SeO2Cl2 → SeO2Cl⁻ + Cl", "ωB97M-V": -2.53, "PBE0-D3(BJ)": -2.35, "r²SCAN-D4": -2.36, "B2GP-PLYP-D3(BJ)": -2.6, "CCSD(T)": -2.49}], "agreement": {"margin": 0.05, "all methods": {"on_each_member's_sign": {"agree": 1, "disagree": 0, "too_close_to_tell": 2}, "on_each_pair's_order": {"agree": 2, "disagree": 0, "too_close_to_tell": 1}}, "PBE0-D3(BJ) against ωB97M-V": {"on_each_member's_sign": {"agree": 2, "disagree": 0, "too_close_to_tell": 1}, "on_each_pair's_order": {"agree": 2, "disagree": 0, "too_close_to_tell": 1}, "mean_difference": 0.143, "mean_absolute_difference_as_percent_of_the_mean_size": 16.4, "mean_absolute_difference_in_changes_between_members_as_percent_of_their_mean_size": 2.7}, "r²SCAN-D4 against ωB97M-V": {"on_each_member's_sign": {"agree": 2, "disagree": 0, "too_close_to_tell": 1}, "on_each_pair's_order": {"agree": 2, "disagree": 0, "too_close_to_tell": 1}, "mean_difference": 0.153, "mean_absolute_difference_as_percent_of_the_mean_size": 17.6, "mean_absolute_difference_in_changes_between_members_as_percent_of_their_mean_size": 1.9}, "B2GP-PLYP-D3(BJ) against ωB97M-V": {"on_each_member's_sign": {"agree": 1, "disagree": 0, "too_close_to_tell": 2}, "on_each_pair's_order": {"agree": 2, "disagree": 0, "too_close_to_tell": 1}, "mean_difference": -0.0533, "mean_absolute_difference_as_percent_of_the_mean_size": 6.1, "mean_absolute_difference_in_changes_between_members_as_percent_of_their_mean_size": 1.2}, "CCSD(T) against ωB97M-V": {"on_each_member's_sign": {"agree": 1, "disagree": 0, "too_close_to_tell": 2}, "on_each_pair's_order": {"agree": 2, "disagree": 0, "too_close_to_tell": 1}, "mean_difference": 0.01, "mean_absolute_difference_as_percent_of_the_mean_size": 6.5, "mean_absolute_difference_in_changes_between_members_as_percent_of_their_mean_size": 5.0}}}]}